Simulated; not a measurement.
{"property": "core-level binding energies and their shifts (XPS)", "surface": "AlN(0001), with OH on three in four of the top Al atoms and H₂O on the rest", "species": "HBr (hydrogen bromide), after a reaction on the surface. It is split into Br (with no bond to the surface) and H (bonded to the surface's O). Within the adsorbate 1 Br–H bond opened.", "structure_from": "r²SCAN+rVV10 in our DFT code relaxed it, after a search with a learned potential. That search was for the whole adsorbate and met this product on the way, so other products may lie lower, and the barrier to it wasn't calculated. In that functional it lies at -1.13 eV from the clean slab and the free adsorbate.", "series": ["Core levels of the products of the adsorption of the hydrogen halides on AlN(0001), with OH on three in four of the top Al atoms and H₂O on the rest, changing the halogen", "Core levels of the products of the adsorption of HBr on hydroxylated (0001) faces of semiconductors, changing the compound", "Core levels of the products of the adsorption of HBr on AlN(0001), changing how the surface is ended"], "slab": "The slab was cut from the bulk crystal, with 4 bilayers, and H on three in four of the back's N atoms, which fills its bands. The lowest 2 bilayers and those H are held. The top's arrangement is the lowest in DFT of several that annealing with the learned potential PET-MAD-S proposed. Here its cell has 48 N, 48 Al, 25 H, 12 O and Br in all, on 1.00 nm², which makes 1.00 of the added species per nm². The slab is undoped, so the field of the crystal's spontaneous polarisation isn't screened by carriers. Its lowest empty level lies at its back, which narrows its gap and can take an adsorbate's electron. The clean face is metastable, as a rearranged form of a slab of 132 atoms lies about 2.1 eV lower in r²SCAN+rVV10.", "definition": "A binding energy is the energy that takes one electron out of that atom's core shell, with the other electrons relaxed and the nuclei held, as in the main line of an X-ray photoelectron spectrum (XPS). It counts from the clean face's vacuum level, with the substrate's own lines held where they are on the clean face, as spectra are aligned in practice. A measured spectrum counts from the sample's Fermi level, and so lies several eV lower, so it's the distances between the lines here, the substrate's included, that compare with one. A shift is this line less the other, so that a positive one is a higher binding energy. Its initial-state part is the change in the depth of the shell's Kohn–Sham level without a hole, and its final-state part is the rest, which is negative where the hole is better screened. Satellites, multiplets and vibrations are left out.", "method": "Plane-wave PAW DFT in VASP 6.6.1, in r²SCAN, HSE06 and PBEsol, all on that one structure, with a cutoff of 450 eV, real-space projectors, Gaussian smearing of 0.05 eV, the Γ point, and the Coulomb kernel cut off across the vacuum. The PAW files are N_GW, Al_GW, H, O and Br_GW. Each energy is the difference of two self-consistent total energies, with and without the hole (ΔSCF). The hole is spherical and has no spin, and the rest of the core is frozen. The runs have no spin. The electron leaves the slab. Our own classical correction turns the thin slab, with a hole in every cell, into a thick solid with one hole. It treats the hole as a charge in a layered dielectric (after Komsa and Pasquarello, Phys. Rev. Lett. 110, 095505, 2013), whose permittivity is the slab's own answer to a field in r²SCAN. With a hole the bands' fillings are held, with few or no empty bands, so VASP's warnings of too few bands and of their order are expected. The energy is minimised until a step gains under 3 meV, or for at most 16 steps (twice, if those still gain over 30), in PBEsol from the ground state's orbitals, and then in each other functional from the last one's. That aims at the state which grows out of the ground state, though where the hole pulls an empty level down, electrons can drift into it. Charges are Bader's, from critic2, and count the hole's own. They're only a rough guide to a shift, since a hole makes its atom's basin swell, and the border between two atoms of one element moves easily. So a species' gain of Bader electrons overstates what the hole draws from the slab, most of all where its atom is bonded to the surface. A bond here is a distance within about 0.4 Å of the sum of two covalent radii.", "scale": "The calculation gives only differences, so each functional is made to match one measured line of each element, which no shift depends on: Br 3d5/2 at 77.36 eV in HBr gas (as given by Beach, 1985); O 1s at 539.9 eV in H2O gas (as given by Ozaki et al., 2016); Al 2p3/2 at 72.7 eV from the Fermi level in aluminium (as given by Preobrajenski et al., 2021), with HSE06 made to match r²SCAN on AlCl3 gas instead; N 1s at 405.52 eV in NH3 gas (as given by Jana and Herbert, 2023). ", "known_errors": "Our lab check was on OH, water and small molecules on oxides, half of them on TiO₂. r²SCAN missed 14 measured shifts between two lines of one element in one sample by 0.30 eV on average, or 11% of their mean size (HSE06 by 0.31 eV and PBEsol by 0.29 eV), and by 1.1 at most, and had the right sign in 14 of the 14 of 0.2 eV or more. It missed 4 distances between lines of unlike elements by 0.34 eV on average, or 0.16% (HSE06 by 0.26 eV and PBEsol by 0.53 eV), and by 0.5 at most. That met our own marks. It had no case like this one, with such a species on this sort of substrate, so these values' errors may be larger. The scale of Al is set in a metallic crystal, and carries over to other materials less well. On such scales r²SCAN's binding energies of gases were off from measurements by -0.1 to +0.1 eV for Sn, -1.2 to -0.3 eV for Ti, -1.1 to -0.3 eV for Cr, +0.3 to +0.4 eV for Fe and +0.2 to +0.9 eV for Co (at most 0.3%), and no other element was tested. A distance between such a line and another element's has that error too, and shifts between like compounds should be surer. On the molecules by which we chose the PAW files, r²SCAN's shifts differed on average from those of all-electron PySCF, whose whole core relaxes, by 0.08 eV for Br (3%; 4 molecules; 0.01 eV in the final-state part alone), 0.03 eV for O (2%; 8 molecules; 0.05 eV in the final-state part alone), 0.15 eV for Al (6%; 6 molecules; 0.09 eV in the final-state part alone) and 0.04 eV for N (1%; 8 molecules; 0.02 eV in the final-state part alone). In tests on a few insulators and semiconductors, a line moved by 0.03 eV on average and 0.16 at most with the holes twice as far apart, at the same coverage (21 holes, in PBEsol); by 0.03 eV on average and 0.10 at most with a thicker slab (9 holes, in PBEsol); by 0.01 eV on average and 0.08 at most with a finer k-mesh (15 holes, in PBEsol); by 0.03 eV on average and 0.13 at most with a cutoff of 600 eV and exact projectors (9 holes, in r²SCAN). Between our thin slabs of one compound, the distance of the substrate's own lines from each other varies by up to about 0.4 eV (0.7 in SrTiO₃). No shift of a surface species from a free molecule was checked against measurements, and such a one also has the error of the face's vacuum level. The lines are for this coverage, and include the field of the species in the other cells. In three PBEsol tests outside metals, a quarter of the coverage moved a line by 0.14 to 0.37 eV, or 14 to 27% of the species' change to the vacuum level. A line also depends on its structure: bonds 0.02 Å shorter moved one molecule's Hf 4f by 0.22 eV.", "substrate": {"about": "Its own lines are of a hole on one atom near the clean slab's middle, which is only 5 Å under its outermost atoms, moved by their initial-state shifts to the mean of that element's atoms there.", "doubt": "This polar slab has a field of its own, which tilted the inner levels by about 0.38 eV a bilayer in a PBEsol test of one ending. That lowers the top's lines against the substrate's own by roughly 0.55 eV, which isn't taken out, and can be most of a shift.", "binding_energy_eV": {"Al 2p3/2": {"r²SCAN": 78.52, "HSE06": 78.49, "PBEsol": 78.33}, "N 1s": {"r²SCAN": 401.79, "HSE06": 401.89, "PBEsol": 401.9}}, "standard_deviation_of_those_atoms'_levels_in_r²SCAN_eV": {"Al": 0.2, "N": 0.04}, "electronic_permittivity_in_the_slab's_middle_in_r²SCAN": 4.3, "change_of_the_vacuum_level_from_the_clean_face's_in_r²SCAN_eV": 1.07}, "lines": [{"line": "Br 3d5/2", "atom": "Br1", "which_is": "Br (which has no bond to the surface)", "atoms_like_it_with_itself": 1, "hydrogen_bonds": ["accepted from O, 2.25 Å from the H", "accepted from O, 2.18 Å from the H", "accepted from O, 2.01 Å from the H"], "height_over_the_clean_face's_outermost_heavy_atom_ang": 2.2, "binding_energy_eV": {"r²SCAN": 72.73, "HSE06": 72.68, "PBEsol": 72.84}, "shifts": [{"from": "free HBr's Br bonded to H", "eV": {"r²SCAN": -4.63, "HSE06": -4.68, "PBEsol": -4.53}, "initial-state_part_in_r²SCAN_eV": -2.61, "final-state_part_in_r²SCAN_eV": -2.02}], "in_r²SCAN": {"bader_charge_without_and_with_the_hole_e": [-0.71, 0.09], "species'_gain_of_bader_electrons_with_the_hole": 0.2, "correction_for_the_hole's_images_already_included_eV": 3.72}}, {"line": "O 1s", "atom": "O2", "which_is": "surface O bonded to 2 H and Al", "atoms_like_it_with_itself": 1, "bond_lengths_ang": {"H": [1.02, 1.04], "Al": [1.81]}, "hydrogen_bonds": ["donated to O, 1.49 Å from the H", "donated to Br, 2.01 Å from the H"], "height_over_the_clean_face's_outermost_heavy_atom_ang": 0.0, "binding_energy_eV": {"r²SCAN": 537.6, "HSE06": 537.56, "PBEsol": 537.48}, "in_r²SCAN": {"bader_charge_without_and_with_the_hole_e": [-1.48, -0.89], "correction_for_the_hole's_images_already_included_eV": 3.38}}], "agreement_of_the_functionals": {"shifts_whose_sign_they_agree_on": 1, "shifts_whose_sign_they_disagree_on": 0, "their_mean_span": "0.16 eV, or 3% of the shifts' mean size"}, "clean_face's_top_atoms'_binding_energies_in_r²SCAN_eV": ["O bonded to H and Al, 0.0 Å deep: 536.32", "O bonded to 2 H and Al, 0.0 Å deep: 538.47"], "structure": {"about": "In Å, with z along the outward normal. The atoms with lines are numbered, and the rest of the species and the slab's nearest atoms follow.", "cell_ang": [[10.752, 0.0, 0.0], [-5.376, 9.311, 0.0], [0.0, 0.0, 24.0]], "atoms": ["Br1 0.00 0.00 0.00", "O2 2.01 -0.13 -2.26", "H 1.38 -0.12 -1.47", "H 2.92 -0.61 -2.06", "Al 1.69 -0.01 -4.03", "H -0.77 1.38 -1.51", "H -0.78 -1.47 -1.51", "O 4.17 -1.41 -2.24", "N 3.47 0.03 -4.62", "H 3.76 2.13 -1.84", "H 1.36 2.71 -1.63", "N 0.77 -1.56 -4.57", "H 4.92 -0.97 -1.81", "H 2.34 -3.14 -1.67", "N 0.77 1.54 -4.58", "O -1.01 1.98 -2.25", "O 2.00 3.07 -2.26", "O 4.58 1.81 -2.27", "O -1.10 -2.01 -2.26", "Al 4.36 -1.53 -4.00", "Al 4.37 1.57 -4.00", "O 1.71 -3.56 -2.27", "Al 1.67 -3.13 -3.97"]}, "run_times": ["the ground state of a slab in VASP, in PBEsol and then r²SCAN and then HSE06, with its answer to a field (134 atoms): 972 s on 16 vCPUs (Intel Xeon).", "a core hole of a slab in VASP, in PBEsol and then r²SCAN and then HSE06, 2 runs (134 atoms): 468 to 480 s each on 16 vCPUs (Intel Xeon)."]}